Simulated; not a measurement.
{"formula": "BiMg2MnO6", "space_group": "Cmcm", "property": "refractive index and optical absorption", "method": {"name": "r²SCAN+U by independent particles, moved to HSE06's gap, without excitons, local fields, phonons or spin–orbit coupling", "program": "dft", "known_error": "We have no test on magnets, and in our tests on 54 other crystals with direct gaps over 1.2 eV, it missed the refractive index measured below the gap by 3% on average."}, "notes": ["In a magnet one shift for all transitions is crude, and those within an ion's own shell, which colour many such crystals, are missing. If p, d or f levels of Bi form a band edge, spin–orbit coupling mixes them, which can brighten a weak or forbidden transition, though not one that parity forbids, and can shrink the spread between polarisations.", "The onsets share the error of HSE06's gap. In our tests on 44 magnetic insulators of 3d metals, HSE06 missed the measured gap, mostly an edge of absorption, by 0.7 eV on average, and was usually too wide.", "The remaining notes are on the crystal's structure and ground state.", "In our tests on oxides, the gap in r²SCAN with a U missed measured ones by 0.5 eV on average, and was about as often too wide as too narrow.", "r²SCAN+U can choose the wrong magnetic order, or give one to a crystal that really has none."], "caution": "Some of these results are doubtful; see the notes after them.", "values": {"refractive_index_at_long_wavelengths": 2.01, "electronic_permittivity": 4.05, "refractive_index_at_589_nm": 2.08, "refractive_index_at_589_nm_by_polarisation": {"along a": 2.11, "along b": 2.03, "along c": 2.09}, "birefringence_at_long_wavelengths": 0.064, "birefringence_at_589_nm": 0.076, "abbe_number": 20, "onset_of_direct_absorption_at_1_per_μm_eV": 3.53, "onset_above_band_gap_eV": 0.03, "onset_of_direct_absorption_at_10_per_μm_eV": 3.58, "direct_absorption_at_589_nm_per_μm": 0, "efficiency_of_an_ideal_solar_cell_0.5_μm_thick_by_direct_absorption_percent": 1.1}, "structure": {"cell": {"a": 7.913, "b": 12.197, "c": 5.409}, "sites": [["Bi", "4c", 0, 0.0941, 0.25], ["Mg", "8g", 0.1942, 0.4104, 0.25], ["Mn", "4c", 0, 0.6965, 0.25], ["O", "8e", 0.1687, 0, 0], ["O", "8f", 0, 0.3839, 0.0082], ["O", "8g", 0.1738, 0.7729, 0.25]], "relaxed_in": "r²SCAN+U (U = 1.7 eV on Mn)", "starting_structure": "a calculated one from the Open Quantum Materials Database"}, "ground_state": {"method": "r²SCAN+U", "program": "dft", "energy_above_hull_meV_per_atom": 135, "magnetic_order": "antiferromagnetic", "kind_of_order_is_decided_in_this_method": false}, "notes_on_the_results": {"notes": ["Every transition is moved up by 1.41 eV, which makes the least direct gap 3.53 eV, as in HSE06. The band gap in HSE06 is 3.51 eV, and without phonons nothing is absorbed between the two.", "The transition across r²SCAN+U's least direct gap is weak: its Kane energy 2|p|²/m is 0.19 eV, as a mean over polarisations (0.38 along a, 0.03 along b and 0.15 along c). The first transition at that point whose mean Kane energy is 1 eV or more lies 2.52 eV higher. But absorption is strong just above that gap, so the transition across the least direct gap doesn't describe the edge.", "Some polarisation reaches 1 per μm at 3.53 eV, and at 3.69 eV all of them do, a spread of 0.16 eV. By axis, it is first reached at 3.53 eV along a, 3.68 eV along b and 3.53 eV along c.", "Up to 11 eV, the mean ε₂, smoothed by 0.1 eV, has peaks of 1.8 at 3.9 eV, 4.5 at 6.1 eV and 7.7 at 7.5 eV.", "The order of its spins splits polarisations that the given structure makes alike, so the spread of the onsets is unsure, and the birefringence may owe something to that order.", "The remaining notes are on the crystal's structure and ground state.", "The magnetic order is undecided, since the lowest states are too close to rank with confidence.", "The gap depends on the order: in r²SCAN+U and on the same k-points, another state, with a net moment of 2.0 μB per formula unit, has a gap that is 0.44 eV narrower."]}, "run_times": {"this_property": ["HSE06 single point with band energies (40 atoms, 18 k-points, bands at 7 k-points, spin-polarised): 81 s on 32 vCPUs (AMD EPYC).", "r²SCAN+U single point with independent-particle optics (40 atoms, 96 k-points, 48-point k-mesh for the optics, 306 bands, k·p interpolation between the k-points, spin-polarised): 3.6 min on 16 vCPUs (AMD EPYC).", "r²SCAN+U single point with independent-particle optics (40 atoms, 96 k-points, 1 k-point for the optics, 76 empty bands, spin-polarised): 95 s on 16 vCPUs (AMD EPYC).", "Together these used 2.1 vCPU-hours."]}}